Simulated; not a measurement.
{"formula": "MnSb2S4", "space_group": "C2/m", "property": "infrared spectrum", "method": {"name": "r²SCAN+rVV10, from the harmonic vibrations at Γ and the Born charges, with those charges from Berry phases, and with the electronic permittivity in PBEsol+U (U = 3.9 eV on Mn)", "program": "dft", "known_error": "In our tests of r²SCAN on 200 measured infrared and Raman lines of 41 crystals, half of the frequencies were within 1.6% and nine in ten within 7%, soft ones worst, but no intensity was compared with a measurement; none of those tests was on a magnet."}, "notes": ["By symmetry, the optical modes are 12Ag + 6Bg, seen in Raman spectra alone; and 7Au + 14Bu, seen in infrared spectra alone.", "Only a few kinds of bond are examined in naming a mode's motion, so it may also stretch others.", "The magnetic order has less symmetry than the atoms, and the modes are averaged over its domains, so any splitting that it causes is left out.", "The lines are at their harmonic, transverse frequencies. Stability away from Γ wasn't calculated. Intensities are areas, averaged over directions and for a mole of the formula as it's written. A relative one has the largest as 100, and is null where symmetry forbids the line. Brackets give the direction of the field that is absorbed. Only the main shares of the kinetic energy are given.", "The values leave out spin–orbit coupling.", "The remaining notes are on the crystal's structure and ground state.", "A non-collinear magnetic order, of which none was calculated, may be lower.", "Without a U, the gap in r²SCAN+rVV10 of a compound with moments on an open d shell can be several times too narrow.", "r²SCAN+rVV10 can choose the wrong magnetic order, or give one to a crystal that really has none."], "caution": "Some of these results are doubtful; see the notes after them.", "values": {"infrared_active_lines": 21, "strongest_line_cm-1": 140, "its_intensity_km_per_mol": 971, "total_intensity_km_per_mol": 4384, "highest_polar_longitudinal_frequency_cm-1": 335, "lines": [{"frequency_cm-1": 11, "symmetry": "Au (∥ b)", "relative_intensity": 0, "raman_active": false, "kinetic_energy": "Sb 58%, S 29%"}, {"frequency_cm-1": 29, "symmetry": "Bu (⊥ b)", "relative_intensity": 1, "raman_active": false, "kinetic_energy": "Sb 53%, S 31%, Mn 16%"}, {"frequency_cm-1": 46, "symmetry": "Bg", "relative_intensity": null, "raman_active": true, "kinetic_energy": "Sb 94%"}, {"frequency_cm-1": 50, "symmetry": "Bu (⊥ b)", "relative_intensity": 2, "raman_active": false, "kinetic_energy": "Sb 57%, S 30%"}, {"frequency_cm-1": 59, "symmetry": "Bg", "relative_intensity": null, "raman_active": true, "kinetic_energy": "Sb 94%"}, {"frequency_cm-1": 74, "symmetry": "Ag", "relative_intensity": null, "raman_active": true, "kinetic_energy": "Sb 85%, S 15%"}, {"frequency_cm-1": 86, "symmetry": "Ag", "relative_intensity": null, "raman_active": true, "kinetic_energy": "Sb 82%, S 18%"}, {"frequency_cm-1": 87, "symmetry": "Au (∥ b)", "relative_intensity": 26, "raman_active": false, "kinetic_energy": "Mn 44%, Sb 34%, S 22%"}, {"frequency_cm-1": 93, "symmetry": "Bu (⊥ b)", "relative_intensity": 4, "raman_active": false, "kinetic_energy": "Mn 52%, Sb 26%, S 22%"}, {"frequency_cm-1": 95, "symmetry": "Au (∥ b)", "relative_intensity": 20, "raman_active": false, "kinetic_energy": "Mn 40%, Sb 37%, S 22%"}, {"frequency_cm-1": 96, "symmetry": "Bu (⊥ b)", "relative_intensity": 5, "raman_active": false, "kinetic_energy": "Mn 50%, Sb 28%, S 23%"}, {"frequency_cm-1": 96, "symmetry": "Ag", "relative_intensity": null, "raman_active": true, "kinetic_energy": "Sb 75%, S 25%"}, {"frequency_cm-1": 112, "symmetry": "Ag", "relative_intensity": null, "raman_active": true, "kinetic_energy": "Sb 82%, S 18%"}, {"frequency_cm-1": 140, "symmetry": "Au (∥ b)", "relative_intensity": 100, "raman_active": false, "kinetic_energy": "S 55%, Mn 40%", "motion": "stretches Mn–S"}, {"frequency_cm-1": 145, "symmetry": "Bu (⊥ b)", "relative_intensity": 43, "raman_active": false, "kinetic_energy": "Mn 71%, S 27%", "motion": "stretches Mn–S"}, {"frequency_cm-1": 152, "symmetry": "Ag", "relative_intensity": null, "raman_active": true, "kinetic_energy": "S 92%", "motion": "stretches Mn–S"}, {"frequency_cm-1": 159, "symmetry": "Au (∥ b)", "relative_intensity": 86, "raman_active": false, "kinetic_energy": "S 55%, Mn 40%", "motion": "stretches Mn–S"}, {"frequency_cm-1": 160, "symmetry": "Bu (⊥ b)", "relative_intensity": 16, "raman_active": false, "kinetic_energy": "Mn 78%, S 17%", "motion": "stretches Mn–S"}, {"frequency_cm-1": 173, "symmetry": "Bg", "relative_intensity": null, "raman_active": true, "kinetic_energy": "S 99%"}, {"frequency_cm-1": 178, "symmetry": "Ag", "relative_intensity": null, "raman_active": true, "kinetic_energy": "S 94%", "motion": "stretches Mn–S"}, {"frequency_cm-1": 186, "symmetry": "Bu (⊥ b)", "relative_intensity": 39, "raman_active": false, "kinetic_energy": "S 70%, Sb 22%"}, {"frequency_cm-1": 189, "symmetry": "Bg", "relative_intensity": null, "raman_active": true, "kinetic_energy": "S 100%", "motion": "stretches Mn–S"}, {"frequency_cm-1": 192, "symmetry": "Bu (⊥ b)", "relative_intensity": 2, "raman_active": false, "kinetic_energy": "S 62%, Sb 25%"}, {"frequency_cm-1": 212, "symmetry": "Bg", "relative_intensity": null, "raman_active": true, "kinetic_energy": "S 95%", "motion": "stretches Sb–S"}, {"frequency_cm-1": 217, "symmetry": "Bg", "relative_intensity": null, "raman_active": true, "kinetic_energy": "S 95%", "motion": "stretches Sb–S"}, {"frequency_cm-1": 217, "symmetry": "Bu (⊥ b)", "relative_intensity": 7, "raman_active": false, "kinetic_energy": "S 71%, Mn 28%", "motion": "stretches Mn–S"}, {"frequency_cm-1": 224, "symmetry": "Au (∥ b)", "relative_intensity": 7, "raman_active": false, "kinetic_energy": "S 95%", "motion": "stretches Sb–S and Mn–S"}, {"frequency_cm-1": 227, "symmetry": "Au (∥ b)", "relative_intensity": 2, "raman_active": false, "kinetic_energy": "S 92%", "motion": "stretches Mn–S and Sb–S"}, {"frequency_cm-1": 252, "symmetry": "Ag", "relative_intensity": null, "raman_active": true, "kinetic_energy": "S 100%", "motion": "stretches Mn–S"}, {"frequency_cm-1": 261, "symmetry": "Bu (⊥ b)", "relative_intensity": 17, "raman_active": false, "kinetic_energy": "S 76%, Mn 18%", "motion": "stretches Mn–S"}, {"frequency_cm-1": 263, "symmetry": "Ag", "relative_intensity": null, "raman_active": true, "kinetic_energy": "S 99%", "motion": "stretches Mn–S"}, {"frequency_cm-1": 270, "symmetry": "Bu (⊥ b)", "relative_intensity": 52, "raman_active": false, "kinetic_energy": "S 74%", "motion": "stretches Sb–S"}, {"frequency_cm-1": 276, "symmetry": "Ag", "relative_intensity": null, "raman_active": true, "kinetic_energy": "S 84%, Sb 16%", "motion": "stretches Sb–S"}, {"frequency_cm-1": 283, "symmetry": "Ag", "relative_intensity": null, "raman_active": true, "kinetic_energy": "S 80%, Sb 20%", "motion": "stretches Sb–S"}, {"frequency_cm-1": 283, "symmetry": "Bu (⊥ b)", "relative_intensity": 10, "raman_active": false, "kinetic_energy": "S 77%", "motion": "stretches Sb–S"}, {"frequency_cm-1": 295, "symmetry": "Ag", "relative_intensity": null, "raman_active": true, "kinetic_energy": "S 88%", "motion": "stretches Sb–S"}, {"frequency_cm-1": 310, "symmetry": "Ag", "relative_intensity": null, "raman_active": true, "kinetic_energy": "S 88%", "motion": "stretches Sb–S"}, {"frequency_cm-1": 317, "symmetry": "Bu (⊥ b)", "relative_intensity": 11, "raman_active": false, "kinetic_energy": "S 82%, Sb 16%", "motion": "stretches Sb–S"}, {"frequency_cm-1": 332, "symmetry": "Bu (⊥ b)", "relative_intensity": 2, "raman_active": false, "kinetic_energy": "S 79%, Sb 17%", "motion": "stretches Sb–S"}]}, "structure": {"cell": {"a": 12.557, "b": 3.802, "c": 15.062, "beta": 113.94}, "sites": [["Mn", "2a", 0, 0, 0], ["Mn", "2c", 0, 0, 0.5], ["Sb", "4i", 0.2312, 0, 0.3736], ["Sb", "4i", 0.3546, 0, 0.1306], ["S", "4i", 0.0069, 0, 0.1674], ["S", "4i", 0.1608, 0, 0.6724], ["S", "4i", 0.3441, 0, 0.9623], ["S", "4i", 0.3876, 0, 0.5412]], "relaxed_in": "r²SCAN+rVV10", "starting_structure": "a calculated one from the Materials Project"}, "ground_state": {"method": "r²SCAN+rVV10", "program": "dft", "energy_above_hull_meV_per_atom": 2, "magnetic_order": "antiferromagnetic"}, "notes_on_the_results": {"notes": ["HSE06 gave no electronic permittivity. The response to a field didn't converge with the k-points of our usual mesh, and no finer one was run. So PBEsol stood in for HSE06, with a U of 3.9 eV on Mn. In our tests PBEsol+U's value was 8 to 34% above HSE06's in seven magnets, and 81% in one with a narrow gap, so it doesn't compare well with another crystal's in HSE06.", "The second strongest line, at 159 cm⁻¹, is 86% as strong as the strongest, so a small error could make them change places.", "The Born charges, as means over directions and each element's atoms, are 2.71 for Mn, 4.11 for Sb and −2.73 for S. A line's dipole needn't follow from the mean Born charges, since their principal values run from 1.18 to 4.15 for Mn, from 2.67 to 6.02 for Sb and from −4.46 to −1.26 for S.", "The polar mode at 11 cm⁻¹ is so soft that a small error in the forces would move it far.", "The lowest vibration at Γ, at 11 cm⁻¹, is too near zero to tell whether the crystal would distort."]}, "run_times": {"this_property": ["r²SCAN+rVV10 finite-difference Γ-point phonons with their ground state, 2 runs (28 atoms, spin-polarised): 1.9 h (40 k-points) and 5.6 h (144 k-points) on 16 vCPUs (AMD EPYC).", "r²SCAN+rVV10 single point with Berry-phase polarisation, 43 runs (28 atoms, 90 k-points, spin-polarised): 6.9 to 15 min each on 16 vCPUs, summing to 6.9 h.", "HSE06 single point (28 atoms, 18 k-points, spin-polarised): 1.7 min on 16 vCPUs (AMD EPYC).", "HSE06 DFPT permittivity and Born charges with their ground state (28 atoms, 18 k-points, spin-polarised): 76 min on 32 vCPUs (AMD EPYC).", "PBEsol+U single point, 2 runs (28 atoms, spin-polarised): 12 s (18 k-points) and 27 s (72 k-points) on 16 vCPUs (AMD EPYC).", "PBEsol+U single point with band energies, 4 runs (28 atoms, 72 k-points, spin-polarised): from 23 s (bands at 15 k-points) to 67 s (bands at 104 k-points) on 16 vCPUs (AMD EPYC), summing to 3.7 min.", "PBEsol+U DFPT permittivity and Born charges with their ground state (28 atoms, 18 k-points, spin-polarised): 6.9 min on 16 vCPUs (AMD EPYC).", "PBEsol+U DFPT permittivity and Born charges with their ground state (28 atoms, 40 k-points, 256-point k-mesh for the field's response in a reduced basis, spin-polarised): 8.4 min on 32 vCPUs (AMD EPYC).", "Together these used 278 vCPU-hours."]}}